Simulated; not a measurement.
{"material": "amorphous SiO₂/largely crystalline HfO₂ with an oxide layer of 50% Hg and 50% Lu", "family": "dipole layers between amorphous silica and largely crystalline hafnia", "design": {"dopant": "Lu", "codopant": "Hg", "share": 50}, "added_cations_1e14_per_cm2": {"Hg": 3.63, "Lu": 3.63}, "method": "Learned potentials made this structure. NEP89 quenched the two films, and PET-MAD relaxed them, and then, with every mass set to 25 u, melted the middle of the stack at 5000 K, held it at 3200 K for 4.5 ps, cooled it to 1400 K in 9 ps and then to 100 K, and relaxed it. r²SCAN at 500 eV (PAW, Γ point, dipole correction) then relaxed it for up to 12 steps, towards 0.12 eV/Å. Atoms tagged 0 stayed where the potentials put them, and those tagged 2 moved as one body. The undoped stacks' and crystalline oxides' values were calculated beforehand in the DFT code, with the same PAW files. A threshold shift is the vacuum step of a blank, which is the same stack with a layer of HfO₂, less this stack's.", "check_against_measurements": "This method missed its check: for six elements, differences between mean shifts were 0.32 V off, where 0.25 was allowed and predicting no change gives 0.44. That supports a large change's direction, and not its size. The other quantities are unchecked. No measured shift was compared for Hg. No measured shift was compared for Lu.", "limits": "There is no silicon channel, gate metal or fixed charge, and the layer was put at the interface by hand. The potentials have no explicit long-range electrostatics. PET-MAD's energies favour large dipoles more than r²SCAN's do, so it probably exaggerates differences between layers. The slab's free faces can set its gap. The melt's height is fixed by an assumed volume for each oxide, which the added thickness mostly repeats.", "note": "This is one small glass. Its step scatters from glass to glass by 0.6 to 1.2 V, depending on the layer, so only the mean of many is a prediction. A state's shares are as the DFT code divides it among the atoms, and another division would give other shares.", "zero_of_the_shifts": "The blank only adds HfO₂ to HfO₂, which should shift nothing, yet its vacuum step lies 0.26 ± 0.05 V from that of the stack with no layer, for an unknown cause. So the zero of these shifts is unsure by about that much, and those from the blank were mostly more negative than the measured ones.", "r2SCAN": {"vacuum_step_hafnia_less_silica_eV": 0.968, "slab_gap_eV": 1.512, "highest_filled_state_shares": {"O": 0.96, "Si": 0.0, "Hf": 0.04, "Lu": 0.0, "Hg": 0.0}, "lowest_empty_state_shares": {"O": 0.53, "Si": 0.02, "Hf": 0.03, "Lu": 0.03, "Hg": 0.39}, "threshold_shift_V": -2.364, "largest_force_left_eV_per_angstrom": 0.998, "dopants": {"Hg": {"effective_coordination_number": 2.52, "oxygen_bond_angstrom": 2.079, "share_of_its_oxygens_on_Si": 0.33, "share_of_its_oxygens_on_Hf": 0.67}, "Lu": {"effective_coordination_number": 5.21, "oxygen_bond_angstrom": 2.218, "share_of_its_oxygens_on_Si": 0.45, "share_of_its_oxygens_on_Hf": 0.65}}, "Si_O_Si_bridges": 43, "oxygens_on_one_Si": 10, "O_O_bonds": 0}, "structure_from_the_learned_potentials": {"cell_angstrom": [10.5, 10.5, 29.0], "elements": "O O Si O Si O O O O O Si Si O O O O O O O Si O O Si O O O O O Si O O O O Si O Si O Si O O Si O O O Si O O O Si O Si Si Si Si Si O O O O O O O O O Si Si Si Si O Si O Si O O O Hf O O O O O O O Hf Hf O O O O O Hf Hf O O O O O O Hf Hf O O Hf O Hf O O Hf Hf O Hf Hf O O Hf O Hf O O Hf O O O O O O Hf O Hf O O Hf O O O Hf O Hf Hf O O Hf Hf O O Lu Hg O O O Lu O O Lu Hg O Hg Hg O O O Lu", "tags": "111011001000011111000100110010101011101010011011010000000011000001111111212212121112222111212211112111111221122112221222212122221122111211222112111111111111111111", "positions_angstrom": [[4.265, 2.738, 11.927], [2.133, 5.098, 9.573], [2.129, 0.576, 9.462], [2.556, 7.418, 8.674], [10.407, 1.596, 11.35], [8.864, 1.761, 10.827], [2.048, 0.667, 7.847], [3.734, 3.728, 5.913], [1.65, 9.559, 9.783], [0.396, 8.59, 7.629], [4.088, 7.032, 8.323], [5.14, 9.681, 6.794], [4.251, 5.845, 7.236], [0.226, 0.526, 12.523], [3.608, 0.949, 10.01], [4.051, 5.159, 14.922], [0.646, 7.252, 10.153], [0.658, 5.459, 11.845], [7.866, 5.01, 7.524], [4.957, 4.532, 6.598], [5.914, 10.472, 7.996], [8.223, 0.031, 9.165], [1.022, 4.642, 8.487], [4.654, 8.32, 7.534], [6.242, 1.626, 10.298], [6.44, 9.084, 10.237], [7.579, 8.41, 7.825], [7.849, 2.363, 8.264], [4.836, 6.156, 15.887], [9.134, 9.117, 5.752], [0.117, 3.062, 12.015], [1.551, 3.405, 7.575], [7.097, 4.394, 9.831], [1.189, 8.236, 8.977], [5.539, 1.898, 14.313], [1.68, 6.12, 10.782], [5.031, 0.246, 12.165], [7.139, 3.821, 8.344], [5.696, 5.279, 11.776], [9.204, 5.132, 5.381], [7.215, 5.34, 11.112], [6.347, 9.361, 5.719], [3.873, 10.435, 6.121], [3.053, 6.389, 11.603], [4.736, 0.58, 13.706], [7.524, 7.031, 5.638], [7.404, 8.886, 12.889], [0.964, 1.486, 10.13], [2.306, 0.413, 6.263], [6.158, 6.626, 14.995], [7.704, 5.474, 5.976], [7.001, 9.549, 8.819], [0.225, 5.644, 5.769], [2.143, 3.384, 6.033], [7.676, 8.526, 6.199], [5.615, 3.677, 7.814], [6.231, 4.824, 5.569], [2.024, 1.841, 5.53], [4.838, 6.621, 9.685], [1.166, 7.223, 16.971], [0.423, 7.21, 5.313], [0.58, 5.734, 7.363], [1.295, 9.807, 5.597], [1.266, 4.502, 5.204], [0.193, 8.676, 6.038], [4.646, 6.471, 11.307], [6.703, 8.251, 11.607], [7.751, 1.49, 9.675], [10.268, 4.316, 9.583], [10.088, 4.388, 11.242], [9.634, 1.61, 15.208], [4.766, 1.491, 11.07], [9.175, 6.889, 21.961], [0.388, 5.737, 20.037], [7.425, 9.642, 23.735], [5.678, 8.353, 23.355], [2.264, 8.909, 18.663], [2.179, 4.369, 21.771], [3.362, 0.114, 17.132], [3.929, 1.959, 23.794], [7.525, 5.628, 20.037], [5.829, 0.202, 18.065], [9.978, 8.351, 18.58], [9.181, 3.11, 23.359], [0.427, 0.525, 22.261], [5.683, 4.361, 21.774], [0.431, 1.959, 23.788], [6.922, 2.014, 16.721], [9.717, 6.349, 14.998], [1.756, 3.235, 14.934], [9.176, 8.354, 23.354], [9.675, 1.985, 17.173], [3.922, 9.643, 23.729], [7.426, 7.201, 23.782], [8.75, 5.932, 17.794], [5.702, 3.062, 19.215], [3.784, 5.712, 20.082], [7.469, 8.467, 19.694], [7.427, 5.77, 22.255], [7.051, 1.79, 18.737], [8.926, 8.864, 15.312], [8.698, 2.941, 18.874], [5.658, 9.529, 19.699], [0.475, 0.35, 20.004], [2.329, 0.432, 19.03], [3.924, 7.203, 23.781], [3.927, 4.398, 23.727], [4.276, 4.33, 18.824], [9.189, 9.748, 19.62], [0.422, 9.644, 23.726], [3.925, 5.772, 22.255], [2.526, 8.719, 16.621], [3.215, 1.053, 14.007], [7.431, 1.957, 23.796], [3.928, 0.525, 22.267], [0.429, 4.4, 23.722], [6.825, 6.901, 18.558], [5.681, 9.612, 21.776], [2.178, 6.891, 21.957], [5.681, 3.107, 23.362], [2.18, 1.639, 21.973], [8.812, 0.442, 18.054], [5.677, 6.885, 21.965], [2.657, 5.069, 17.775], [2.174, 9.615, 21.771], [9.179, 4.364, 21.772], [2.18, 3.111, 23.357], [5.68, 1.636, 21.98], [5.036, 1.135, 16.435], [1.068, 1.352, 17.138], [9.178, 1.64, 21.975], [7.428, 0.522, 22.268], [2.87, 2.586, 18.825], [5.213, 10.056, 14.901], [7.456, 7.96, 17.001], [2.176, 8.355, 23.35], [3.975, 0.242, 20.128], [2.042, 3.287, 17.136], [0.426, 5.774, 22.249], [7.432, 4.398, 23.73], [9.171, 9.614, 21.774], [9.249, 4.813, 19.369], [9.611, 7.519, 16.791], [0.427, 7.204, 23.777], [1.406, 9.511, 15.231], [3.83, 3.31, 14.041], [0.516, 4.865, 14.881], [8.587, 4.736, 11.783], [5.391, 5.542, 17.374], [7.36, 0.424, 20.207], [1.188, 0.991, 14.73], [7.515, 6.927, 11.028], [0.099, 3.805, 17.477], [6.814, 8.596, 15.077], [7.78, 5.174, 14.706], [3.965, 2.798, 16.36], [9.654, 9.613, 13.604], [7.763, 2.633, 14.517], [5.197, 7.782, 12.058], [4.064, 7.565, 16.137], [5.087, 7.859, 18.919], [2.01, 6.739, 19.116]]}, "structure_after_r2SCAN": {"cell_angstrom": [10.5, 10.5, 29.0], "elements": "O O Si O Si O O O O O Si Si O O O O O O O Si O O Si O O O O O Si O O O O Si O Si O Si O O Si O O O Si O O O Si O Si Si Si Si Si O O O O O O O O O Si Si Si Si O Si O Si O O O Hf O O O O O O O Hf Hf O O O O O Hf Hf O O O O O O Hf Hf O O Hf O Hf O O Hf Hf O Hf Hf O O Hf O Hf O O Hf O O O O O O Hf O Hf O O Hf O O O Hf O Hf Hf O O Hf Hf O O Lu Hg O O O Lu O O Lu Hg O Hg Hg O O O Lu", "tags": "111011001000011111000100110010101011101010011011010000000011000001111111212212121112222111212211112111111221122112221222212122221122111211222112111111111111111111", "positions_angstrom": [[4.288, 2.709, 11.774], [2.12, 5.1, 9.58], [2.127, 0.567, 9.44], [2.556, 7.418, 8.674], [10.45, 1.6, 11.27], [8.877, 1.732, 10.826], [2.048, 0.667, 7.847], [3.734, 3.728, 5.913], [1.642, 9.563, 9.786], [0.396, 8.59, 7.629], [4.088, 7.032, 8.323], [5.14, 9.681, 6.794], [4.251, 5.845, 7.236], [0.388, 0.502, 12.378], [3.612, 0.902, 9.94], [3.943, 5.35, 14.708], [0.639, 7.261, 10.151], [0.613, 5.465, 11.818], [7.866, 5.01, 7.524], [4.957, 4.532, 6.598], [5.914, 10.472, 7.996], [8.237, 0.008, 9.17], [1.022, 4.642, 8.487], [4.654, 8.32, 7.534], [6.265, 1.613, 10.236], [6.401, 9.024, 10.183], [7.579, 8.41, 7.825], [7.849, 2.363, 8.264], [5.046, 6.099, 15.624], [9.134, 9.117, 5.752], [0.145, 3.052, 11.947], [1.551, 3.405, 7.575], [7.081, 4.345, 9.847], [1.189, 8.236, 8.977], [6.027, 2.042, 13.768], [1.663, 6.124, 10.784], [5.088, 0.19, 12.01], [7.139, 3.821, 8.344], [5.654, 5.218, 11.784], [9.204, 5.132, 5.381], [7.193, 5.27, 11.145], [6.347, 9.361, 5.719], [3.873, 10.435, 6.121], [3.038, 6.378, 11.612], [5.125, 0.642, 13.529], [7.524, 7.031, 5.638], [7.498, 8.872, 12.724], [0.968, 1.525, 10.027], [2.306, 0.413, 6.263], [6.49, 6.143, 14.815], [7.704, 5.474, 5.976], [7.001, 9.549, 8.819], [0.225, 5.644, 5.769], [2.143, 3.384, 6.033], [7.676, 8.526, 6.199], [5.615, 3.677, 7.814], [6.231, 4.824, 5.569], [2.024, 1.841, 5.53], [4.813, 6.585, 9.69], [1.368, 7.218, 16.431], [0.423, 7.21, 5.313], [0.58, 5.734, 7.363], [1.295, 9.807, 5.597], [1.266, 4.502, 5.204], [0.193, 8.676, 6.038], [4.634, 6.439, 11.311], [6.73, 8.192, 11.526], [7.779, 1.475, 9.653], [10.245, 4.32, 9.558], [10.056, 4.381, 11.216], [9.857, 1.728, 14.801], [4.778, 1.452, 10.95], [9.429, 6.887, 21.606], [0.628, 5.753, 19.688], [7.68, 9.639, 23.379], [5.932, 8.35, 23.0], [2.446, 8.892, 18.229], [2.434, 4.367, 21.416], [3.607, 0.109, 16.806], [4.184, 1.957, 23.438], [7.739, 5.596, 19.741], [6.217, 0.341, 17.669], [10.152, 8.225, 18.228], [9.436, 3.108, 23.004], [0.681, 0.523, 21.905], [5.938, 4.358, 21.419], [0.685, 1.957, 23.433], [7.467, 2.494, 16.423], [9.4, 5.779, 14.933], [2.03, 3.254, 14.578], [9.43, 8.351, 22.998], [9.856, 2.01, 16.871], [4.177, 9.641, 23.374], [7.681, 7.199, 23.426], [8.835, 5.747, 17.513], [5.858, 3.006, 18.79], [4.073, 5.784, 19.73], [7.694, 8.465, 19.389], [7.681, 5.768, 21.9], [7.348, 1.88, 18.496], [9.138, 8.543, 14.938], [9.06, 2.866, 18.715], [5.924, 9.606, 19.366], [0.692, 0.312, 19.614], [2.534, 0.386, 18.745], [4.179, 7.201, 23.426], [4.181, 4.396, 23.372], [4.401, 4.287, 18.564], [9.431, 9.698, 19.265], [0.677, 9.642, 23.37], [4.18, 5.77, 21.9], [2.793, 8.615, 16.224], [3.721, 1.185, 14.128], [7.686, 1.955, 23.441], [4.182, 0.523, 21.912], [0.683, 4.398, 23.367], [6.98, 6.913, 18.368], [5.935, 9.609, 21.421], [2.432, 6.889, 21.602], [5.936, 3.105, 23.006], [2.434, 1.637, 21.618], [9.063, 0.42, 17.677], [5.931, 6.883, 21.609], [2.803, 5.073, 17.534], [2.429, 9.613, 21.416], [9.434, 4.362, 21.416], [2.434, 3.109, 23.002], [5.935, 1.634, 21.624], [5.132, 1.153, 16.257], [1.253, 1.379, 16.615], [9.432, 1.637, 21.62], [7.683, 0.52, 21.913], [3.019, 2.513, 18.45], [5.758, 10.226, 14.721], [7.657, 7.848, 16.739], [2.43, 8.353, 22.995], [4.224, 0.234, 19.73], [2.235, 3.319, 16.798], [0.681, 5.772, 21.894], [7.686, 4.395, 23.374], [9.426, 9.612, 21.419], [9.494, 4.76, 19.198], [9.777, 7.304, 16.484], [0.682, 7.202, 23.422], [1.876, 9.518, 14.756], [4.114, 3.453, 13.846], [0.461, 4.624, 14.537], [8.558, 4.644, 11.809], [5.53, 5.495, 17.135], [7.638, 0.428, 19.843], [1.511, 1.013, 14.428], [7.492, 6.845, 10.944], [0.306, 3.797, 17.182], [6.92, 8.267, 14.822], [7.747, 4.504, 15.783], [4.289, 2.946, 16.107], [9.93, 9.468, 13.391], [8.033, 1.759, 14.058], [5.24, 7.734, 12.058], [4.588, 7.69, 15.732], [5.292, 7.968, 18.568], [2.28, 6.761, 18.908]]}, "run_times": ["melt and quench of 2 cells with the learned potential PET-MAD, 64 runs (162 atoms): 2,402 to 5,779 s each on 4 vCPUs (AMD EPYC, Intel Xeon).", "r²SCAN relaxation, 122 runs (162 atoms): 155 to 1,559 s each on 16 vCPUs (AMD EPYC, Intel Xeon).", "HSE06 single point, 3 runs (162 atoms): 502 to 911 s each on 16 vCPUs (AMD EPYC, Intel Xeon)."]}